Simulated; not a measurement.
{"formula": "AlOCl", "space_group": "Pmmn", "property": "electronic permittivity and Born charges", "method": {"name": "HSE06 perturbation theory, with the ions held, on the structure from r²SCAN+rVV10", "program": "dft", "known_error": "In our tests of HSE06 on 19 crystals without moments, the electronic permittivity was typically 2% from the measured one, and at worst 35% too low."}, "notes": ["The indices and the reflectance, at normal incidence, hold well below the gap and above the vibrations, and the polarisability is by Clausius and Mossotti's relation. A single permittivity is a mean over directions, and the single index and the reflectance follow from the mean electronic permittivity. The principal indices are listed lowest first, and the birefringence is their spread.", "Tensors have x along a and y in the plane of a and b, and a Born tensor is that of the atom at its site's listed position, with a row for each direction of the field.", "The structure's stability wasn't tested in HSE06.", "The remaining notes are on the crystal's structure and ground state.", "The gap in r²SCAN+rVV10 is typically 20 to 30% too narrow, by our tests."], "structure": {"origin_choice": 2, "cell": {"a": 3.142, "b": 3.612, "c": 7.787}, "sites": [["Al", "2a", 0.25, 0.25, 0.1056], ["O", "2b", 0.25, 0.75, 0.0496], ["Cl", "2b", 0.25, 0.75, 0.6797]], "relaxed_in": "r²SCAN+rVV10", "starting_structure": "a calculated one from the Materials Project"}, "values": {"electronic_permittivity": 2.91, "refractive_index": 1.71, "principal_refractive_indices": [1.649, 1.693, 1.776], "birefringence": 0.127, "reflectance_below_the_gap": 0.068, "electronic_polarisability_Å3_per_formula_unit": 4.11, "electronic_permittivity_tensor": [[3.15, 0, 0], [0, 2.72, 0], [0, 0, 2.87]], "born_charges_e": [{"site": "Al", "mean": 2.89, "tensor": [[3.33, 0, 0], [0, 2.76, 0], [0, 0, 2.58]]}, {"site": "O", "mean": -2.0, "tensor": [[-2.02, 0, 0], [0, -2.31, 0], [0, 0, -1.67]]}, {"site": "Cl", "mean": -0.89, "tensor": [[-1.31, 0, 0], [0, -0.44, 0], [0, 0, -0.92]]}]}, "ground_state": {"method": "r²SCAN+rVV10", "program": "dft", "energy_above_hull_meV_per_atom": 5, "magnetic_order": "none"}, "notes_on_the_results": {"notes": ["Light that passes straight through the layers has indices of 1.649 and 1.776, which differ by 0.127.", "The remaining notes are on the crystal's structure and ground state.", "An estimate puts this formula's other structure higher. It rests on a stored DFT result in the DFT code's r²SCAN, shifted by a fit to the scale of the DFT code's r²SCAN+rVV10. Only the shift depends on a structure that a learned potential relaxed."]}, "run_times": {"this_property": ["HSE06 single point (6 atoms, 24 k-points): 6 s on 16 vCPUs (AMD EPYC).", "HSE06 DFPT permittivity and Born charges with their ground state (6 atoms, 24 k-points, further k-points of its own for the field's response): 18 s on 16 vCPUs (AMD EPYC).", "Together these used 6.4 vCPU-minutes."]}}